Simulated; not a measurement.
{"formula": "SrZn(SO4)2", "space_group": "R-3", "property": "phonon spectrum", "method": {"name": "harmonic phonons by finite displacements in r²SCAN", "program": "The DFT code for the forces and phonopy 4.13 for the interpolation, with our own scripts for the force constants and sums", "known_error": "In our tests of r²SCAN on insulators without moments, the highest optical frequency at Γ, without any longitudinal shift, was typically 1.3% from the measured one (91 crystals) and the entropy at 298 K 1.2% (62), with nine in ten within about 6 and 4%, but one soft polar mode was 30% too low."}, "notes": ["The force constants are from frozen waves at 4 distinct wavevectors, on a superlattice that is at least 9 Å across.", "The LO–TO splitting is from Born charges and ε∞ found by perturbation theory with r²SCAN.", "The optical frequencies at Γ are without the shift of the longitudinal modes.", "On a superlattice under 10 Å across the displacements may be off by 5% or more, since it has few of the long waves on which they rest.", "The sums over the modes are given whether or not the crystal survives to each temperature, and leave out anharmonicity and thermal expansion.", "An instability between the calculated wavevectors could be missed, as could a weak one to a uniform strain.", "The Debye temperature is that of a Debye spectrum with the same mean frequency, and can lie far from the usual one, which rests on the sound waves.", "The dispersion's lines are in the reciprocal axes of the conventional cell, and run from Γ up to the wave that doubles the primitive cell. A point with * is interpolated, which is least sure for the lowest branches, and can make a real mode imaginary. At ζ = 0 the longitudinal modes have their shift for that direction. On a superlattice under 10 Å across, a low mode with * can be off by half or more, as one was in our test of HfVGe.", "Wavevectors q are in the reciprocal axes of the conventional cell.", "The remaining notes are on the crystal's structure and ground state.", "The gap in r²SCAN is typically 20 to 30% too narrow, by our tests."], "values": {"has_imaginary_modes": false, "highest_frequency_cm-1": 1208, "optical_frequencies_at_gamma_cm-1": [99, 99, 115, 127, 127, 140, 140, 184, 184, 184, 205, 207, 207, 290, 299, 450, 450, 469, 469, 588, 603, 629, 629, 630, 630, 993, 997, 1092, 1094, 1094, 1104, 1104, 1171], "highest_longitudinal_frequency_at_gamma_cm-1": 1207, "frequencies_at_zone_boundary_cm-1": {"q = (0, 1/2, 1)": [65, 86, 90, 106, 109, 121, 126, 149, 163, 165, 185, 190, 203, 210, 216, 232, 246, 264, 452, 454, 465, 476, 591, 595, 627, 633, 636, 641, 989, 992, 1092, 1105, 1108, 1128, 1154, 1207], "q = (0, 0, 3/2)": [67, 67, 70, 70, 89, 114, 132, 132, 151, 151, 157, 157, 204, 216, 216, 217, 299, 310, 456, 456, 464, 464, 606, 608, 625, 625, 634, 634, 994, 997, 1094, 1094, 1105, 1105, 1171, 1184], "q = (1/2, 0, 1/2)": [76, 87, 101, 115, 120, 134, 137, 154, 166, 172, 178, 182, 192, 196, 218, 229, 233, 265, 456, 456, 466, 467, 592, 595, 631, 631, 634, 645, 989, 992, 1102, 1105, 1113, 1129, 1152, 1198]}, "dispersion_cm-1": {"(ζ, 0, 0)": {"ζ = 0": [0, 0, 0, 99, 104, 115, 127, 139, 140, 140, 184, 184, 205, 207, 207, 260, 290, 299, 449, 450, 469, 469, 588, 603, 629, 630, 630, 649, 993, 997, 1092, 1094, 1094, 1104, 1171, 1207], "ζ = 3/4*": [56, 68, 89, 104, 116, 127, 135, 136, 159, 166, 172, 187, 192, 200, 215, 227, 268, 278, 453, 461, 463, 469, 585, 601, 628, 630, 635, 648, 990, 995, 1096, 1099, 1115, 1125, 1148, 1197], "ζ = 3/2": [65, 86, 90, 106, 109, 121, 126, 149, 163, 165, 185, 190, 203, 210, 216, 232, 246, 264, 452, 454, 465, 476, 591, 595, 627, 633, 636, 641, 989, 992, 1092, 1105, 1108, 1128, 1154, 1207]}, "(ζ, ζ, 0)": {"ζ = 0": [0, 0, 0, 99, 104, 115, 127, 139, 140, 140, 184, 184, 205, 207, 207, 260, 290, 299, 449, 450, 469, 469, 588, 603, 629, 630, 630, 649, 993, 997, 1092, 1094, 1094, 1104, 1171, 1207], "ζ = 1/3*": [67, 97, 98, 109, 116, 130, 134, 145, 168, 174, 183, 186, 195, 211, 214, 223, 244, 248, 454, 458, 466, 469, 594, 594, 630, 632, 633, 643, 991, 991, 1099, 1101, 1131, 1137, 1140, 1194], "ζ = 1/2": [65, 86, 90, 106, 109, 121, 126, 149, 163, 165, 185, 190, 203, 210, 216, 232, 246, 264, 452, 454, 465, 476, 591, 595, 627, 633, 636, 641, 989, 992, 1092, 1105, 1108, 1128, 1154, 1207]}, "(0, 0, ζ)": {"ζ = 0": [0, 0, 0, 99, 99, 127, 127, 140, 140, 151, 184, 184, 205, 207, 207, 213, 299, 310, 449, 449, 469, 469, 603, 611, 629, 629, 630, 630, 993, 997, 1094, 1094, 1104, 1104, 1171, 1185], "ζ = 3/4*": [36, 36, 51, 91, 91, 128, 128, 138, 144, 144, 172, 172, 205, 213, 213, 215, 299, 310, 452, 452, 467, 467, 605, 609, 626, 626, 633, 633, 993, 997, 1094, 1094, 1104, 1104, 1171, 1185], "ζ = 3/2": [67, 67, 70, 70, 89, 114, 132, 132, 151, 151, 157, 157, 204, 216, 216, 217, 299, 310, 456, 456, 464, 464, 606, 608, 625, 625, 634, 634, 994, 997, 1094, 1094, 1105, 1105, 1171, 1184]}}, "density_of_states": {"bin_width_cm-1": 100, "percent_of_modes": [9, 26, 14, 0, 11, 5, 12, 0, 0, 6, 3, 12, 1]}, "mean_frequency_cm-1": 479, "mean_frequency_by_element_cm-1": {"Sr": 102, "Zn": 161, "S": 689, "O": 514}, "debye_temperature_of_the_mean_frequency_K": 920, "widest_gap_cm-1": 338, "branch_groups": [{"branches": 18, "range_cm-1": [0, 310], "kinetic_energy_percent": {"O": 56, "Sr": 17, "Zn": 16, "S": 11}}, {"branches": 4, "range_cm-1": [449, 476], "kinetic_energy_percent": {"O": 99}}, {"branches": 2, "range_cm-1": [584, 611], "kinetic_energy_percent": {"O": 79, "S": 21}}, {"branches": 4, "range_cm-1": [624, 650], "kinetic_energy_percent": {"O": 78, "S": 21}}, {"branches": 2, "range_cm-1": [988, 997], "kinetic_energy_percent": {"O": 100}}, {"branches": 5, "range_cm-1": [1086, 1171], "kinetic_energy_percent": {"O": 56, "S": 44}}, {"branches": 1, "range_cm-1": [1184, 1208], "kinetic_energy_percent": {"O": 57, "S": 43}}], "zero_point_energy_meV_per_atom": 89.1, "vibrational_free_energy_meV_per_atom": {"50 K": 89, "100 K": 87, "200 K": 77, "298 K": 61, "600 K": -21, "1000 K": -181}, "vibrational_entropy_J_per_K_mol_atoms": {"50 K": 1.5, "100 K": 5.6, "200 K": 13.0, "298 K": 19.0, "600 K": 32.4, "1000 K": 43.9}, "isochoric_heat_capacity_J_per_K_mol_atoms": {"50 K": 3.5, "100 K": 8.3, "200 K": 13.3, "298 K": 16.5, "600 K": 21.5, "1000 K": 23.5}, "isochoric_specific_heat_at_298_K_J_per_g_K": 0.574, "mean_on_site_force_constant_N_per_m": {"Sr": 65, "Zn": 125, "S": 1244, "O": 364}, "rms_displacement_along_one_axis_at_298_K_Å": {"Sr": 0.106, "Zn": 0.09, "S": 0.077, "O": 0.102}, "rms_displacement_along_one_axis_at_0_K_Å": {"Sr": 0.046, "Zn": 0.044, "S": 0.041, "O": 0.06}, "rms_displacement_by_axis_at_298_K_Å": {"Sr": {"c": 0.117, "perpendicular to c": 0.1}, "Zn": {"c": 0.093, "perpendicular to c": 0.089}, "S": {"c": 0.084, "perpendicular to c": 0.074}, "O": {"c": 0.11, "perpendicular to c": 0.097}}}, "structure": {"cell": {"a": 4.786, "c": 21.275}, "sites": [["Sr", "3a", 0, 0, 0], ["Zn", "3b", 0, 0, 0.5], ["S", "6c", 0, 0, 0.2468], ["O", "6c", 0, 0, 0.3166], ["O", "18f", 0.0056, 0.2974, 0.2258]], "relaxed_in": "r²SCAN", "starting_structure": "a calculated one from the Alexandria database"}, "ground_state": {"method": "r²SCAN", "program": "dft", "energy_above_hull_meV_per_atom": 24, "magnetic_order": "none"}, "notes_on_the_results": {"notes": ["The zone's boundary is listed only where a wave doubles the cell. The softest mode there has 63% of its kinetic energy on Sr, 17% on O and 13% on Zn, and moves the atoms mostly along c. Sr moves furthest."]}, "run_times": {"this_property": ["r²SCAN single point, 15 runs (12 atoms, 128 k-points): 8 to 24 s each on 4 vCPUs (AMD EPYC), summing to 4.1 min.", "r²SCAN single point, 45 runs (24 atoms, 64 k-points): 6 to 17 s each on 16 vCPUs, summing to 8.2 min.", "r²SCAN DFPT permittivity and Born charges with their ground state (12 atoms, 81 k-points, further k-points of its own for the field's response): 9 s on 16 vCPUs (AMD EPYC).", "phonopy, phonon spectrum and thermal properties from given force constants (12 atoms): 17 s on 4 vCPUs (Intel Xeon).", "phonopy, phonon density of states from given force constants (12 atoms): 9 s on 4 vCPUs (Intel Xeon).", "phonopy, phonon dispersion from given force constants (12 atoms): 1 s on 4 vCPUs (Intel Xeon).", "Together these used 2.5 vCPU-hours."]}}